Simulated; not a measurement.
{"formula": "NaCaPS4", "space_group": "P2_1/m", "property": "relaxed structure and formation energy", "method": {"name": "r²SCAN", "program": "dft", "known_error": "On compounds other than oxides and halides in our tests, it missed measured formation enthalpies by 0.06 eV per atom and volumes by 1.6% on average. Its competing phases and elements may have used any of our builds. Put on one zero, their energies agreed within 0.13 meV per atom in nine of ten, but about one magnetic run in fifty ended in another state."}, "notes": ["A learned potential took the relaxation's first steps, and DFT finished it. No distortion of lower symmetry was looked for, except any that an order of spins or orbitals brings, so the crystal may be unstable against one.", "The hull is built from a list of measured and predicted phases of these elements, in the same method. Most of those were relaxed by a learned potential and then loosely by DFT, which in a few left the potential's cell as it was.", "A label such as S1 counts that element's sites, in the structure's order.", "The formation energy is relative to bcc Na, fcc Ca, black P (measured enthalpies usually start from red P or else from white P, which lies higher) and orthorhombic S₈.", "Our list of phases has no other structure of this formula, so none was compared.", "The gap in r²SCAN is typically 20 to 30% too narrow, by our tests."], "values": {"formation_energy_eV_per_atom": -1.24, "energy_above_hull_meV_per_atom": 0, "cohesive_energy_eV_per_atom": 3.86, "band_gap_eV": 2.86, "gap_is_direct": false, "least_direct_gap_eV": 2.97, "density_g_per_cm3": 2.28, "volume_Å3_per_atom": 23.16, "magnetic_order": "none", "dimensions_of_bonding": 3, "is_polar": false, "nearest_neighbours_Å": {"P–S": 2.03, "Ca–S": 2.83, "Na–S": 2.93}, "neighbours": {"Na": "8 S at 2.93 to 3.51 Å [1 more S at 4.07 Å]", "Ca": "8 S (6 at 2.83 to 2.96 and 2 at 3.43 Å) [1 more S at 3.86 Å]", "P": "4 S (1 at 2.03, 1 at 2.04 and 2 at 2.05 Å)", "S1": "1 P at 2.03 Å, 1 Ca at 2.83 Å and 3 Na (1 at 3.07 and 2 at 3.51 Å)", "S2": "1 P at 2.04 Å, 3 Ca (1 at 2.85 and 2 at 3.43 Å) and 1 Na at 3.36 Å", "S3": "1 P at 2.05 Å, 2 Ca at 2.91 and 2.96 Å and 2 Na at 2.93 and 3.02 Å"}, "shortest_distances_of_other_pairs_Å": {"Ca–P": 3.4, "Na–P": 3.5, "Na–Ca": 3.96}, "lowest_mixture_of_other_formulas": [{"formula": "Na6Ca3P4S16", "space_group": "R3m", "share_of_atoms": 0.691, "formation_energy_eV_per_atom": -1.192, "structure_is_by_analogy": true}, {"formula": "Ca2P2S6", "space_group": "P2_1/c", "share_of_atoms": 0.238, "formation_energy_eV_per_atom": -1.247, "structure_is_from": "the Materials Project"}, {"formula": "CaS", "space_group": "Fm-3m", "share_of_atoms": 0.048, "formation_energy_eV_per_atom": -2.461, "structure_is_from": "the Materials Project"}, {"formula": "S", "share_of_atoms": 0.024}], "energy_above_that_mixture_meV_per_atom": -2}, "structure": {"cell": {"a": 6.461, "b": 6.564, "c": 7.938, "beta": 105.6}, "sites": [["Na", "2e", 0.2316, 0.25, 0.052], ["Ca", "2e", 0.2309, 0.25, 0.553], ["P", "2e", 0.7759, 0.25, 0.6937], ["S", "2e", 0.5816, 0.25, 0.8559], ["S", "2e", 0.6107, 0.25, 0.4358], ["S", "4f", 0.0185, 0.5051, 0.2579]], "relaxed_in": "r²SCAN", "before_relaxation": {"source": "a calculated one from the Alexandria database", "space_group": "P2_1/m", "cell": {"a": 6.504, "b": 6.601, "c": 8.07, "beta": 105.12}, "sites": [["Na", "2e", 0.2195, 0.25, 0.0479], ["Ca", "2e", 0.2322, 0.25, 0.5523], ["P", "2e", 0.7745, 0.25, 0.6916], ["S", "2e", 0.5792, 0.25, 0.8515], ["S", "2e", 0.6125, 0.25, 0.4376], ["S", "4f", 0.02, 0.5054, 0.2611]]}}, "notes_on_the_results": {"notes": ["Through its 8 S, Na shares faces with 2 Ca, edges with 4 Na, 2 Ca and 3 P, and corners with 2 Na, 4 Ca and 2 P. Through its 8 S, Ca shares faces with 2 Na, edges with 2 Na, 4 Ca and 4 P, and corners with 4 Na and 2 Ca. Through its 4 S, P shares edges with 3 Na and 4 Ca, and corners with 2 Na.", "The relaxed crystal is itself among the listed phases, one from Alexandria.", "No moments survive from a start with parallel spins.", "The band gap is indirect, from Γ to the zone-boundary point k = (0.5, 0, 0). The least direct gap lies at Γ. Here k is in the reciprocal axes of the conventional cell."]}, "run_times": {"relaxation_and_ground_state": ["The learned potential PET-MAD, first guess at the structure, which DFT may not use (14 atoms): 13 s on 4 vCPUs (Intel Xeon).", "r²SCAN single point, 2 runs (14 atoms): 7 s (30 k-points, spin-polarised) and 10 s (120 k-points) on 4 vCPUs (AMD EPYC).", "r²SCAN relaxation (14 atoms, 30 k-points, 7 steps): 7 s on 16 vCPUs (AMD EPYC).", "r²SCAN single point with band energies (14 atoms, 30 k-points, bands at 76 k-points): 8 s on 16 vCPUs (Intel Xeon).", "r²SCAN single point with band energies (14 atoms, 30 k-points, bands at 21 k-points): 6 s on 4 vCPUs (AMD EPYC).", "Together these used 6.4 vCPU-minutes."]}}